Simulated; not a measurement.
{"formula": "K3BiBr6", "space_group": "P2_1/c", "property": "refractive index and optical absorption", "method": {"name": "r²SCAN with spin–orbit coupling, by independent particles, with the shift that would give HSE06's gap without the coupling, and without excitons, local fields or phonons", "program": "dft", "known_error": "In our tests it missed 15 measured gaps of compounds of Tl, Pb or Bi by 0.4 eV on average, mostly too low, and eight refractive indices were 4% too high."}, "notes": ["Each transition is smeared by 0.1 eV, which limits how well an onset is placed.", "The remaining notes are on the crystal's structure and ground state.", "Without spin–orbit coupling, the gap in r²SCAN+rVV10 of a compound of Pb, Bi or Po can be far wider than the real one, as it is in PbTe and Bi₂Te₃.", "With spin–orbit coupling a gap in r²SCAN+rVV10 is usually too narrow, so it needn't be nearer the real one than the gap without."], "values": {"refractive_index_at_long_wavelengths": 1.91, "electronic_permittivity": 3.67, "refractive_index_at_589_nm": 2.02, "birefringence_at_long_wavelengths": 0.009, "birefringence_at_589_nm": 0.01, "abbe_number": 10, "onset_of_direct_absorption_at_1_per_μm_eV": 3.43, "onset_above_band_gap_eV": 0.06, "onset_of_direct_absorption_at_10_per_μm_eV": 3.43, "direct_absorption_at_589_nm_per_μm": 0, "efficiency_of_an_ideal_solar_cell_0.5_μm_thick_by_direct_absorption_percent": 1.5}, "structure": {"cell": {"a": 7.556, "b": 8.419, "c": 13.155, "beta": 122.73}, "sites": [["K", "2a", 0, 0, 0], ["K", "4e", 0.204, 0.0971, 0.7451], ["Bi", "2d", 0.5, 0, 0.5], ["Br", "4e", 0.1279, 0.1705, 0.4397], ["Br", "4e", 0.2687, 0.707, 0.4244], ["Br", "4e", 0.4095, 0.0576, 0.2621]], "relaxed_in": "r²SCAN+rVV10", "starting_structure": "a calculated one from the Open Quantum Materials Database"}, "ground_state": {"method": "r²SCAN+rVV10", "program": "dft", "energy_above_hull_meV_per_atom": 17, "magnetic_order": "none"}, "notes_on_the_results": {"notes": ["Every transition is moved up by 0.45 eV, which without the coupling would make the least direct gap 4.51 eV, as in HSE06. The coupling narrows r²SCAN's least direct gap by 1.08 eV, to 2.98 eV, which the shift makes 3.43 eV. It narrows r²SCAN's band gap by 1.07 eV, and the same change turns the 4.44 eV in HSE06 into 3.37 eV.", "Up to 10 eV, the mean ε₂, smoothed by 0.1 eV, has 5 peaks, of which the lowest in energy and the most prominent are 4.4 at 3.6 eV, 4.1 at 4.6 eV, 3.7 at 5.3 eV and 5.1 at 6.3 eV.", "Without the coupling, by the same functional and shift, absorption would reach 1 per μm at 4.51 eV, which is 0.07 eV above its band gap of 4.44 eV; the index at 589 nm would be 1.95; the Abbe number would be 17.4; a film's efficiency would be 0.0%."]}, "run_times": {"this_property": ["r²SCAN single point (20 atoms, 18 k-points): 21 s on 4 vCPUs (Intel Xeon).", "r²SCAN single point (20 atoms, 60 k-points): 13 s on 16 vCPUs (Intel Xeon).", "r²SCAN single point with band energies, 2 runs (20 atoms, 18 k-points): 18 s (bands at 19 k-points) and 27 s (bands at 48 k-points) on 16 vCPUs (Intel Xeon).", "HSE06 single point with band energies (20 atoms, 8 k-points, bands at 4 k-points): 36 s on 16 vCPUs (Intel Xeon).", "r²SCAN+SOC single point with band energies (20 atoms, 18 k-points, with a search for the band edges over many further k-points): 31 s on 16 vCPUs (Intel Xeon).", "r²SCAN+SOC single point with independent-particle optics (20 atoms, 36 k-points, 288-point k-mesh for the optics, 408 bands): 16 min on 16 vCPUs (Intel Xeon).", "r²SCAN single point with independent-particle optics (20 atoms, 36 k-points, 288-point k-mesh for the optics, 204 bands): 1.8 min on 16 vCPUs (Intel Xeon).", "r²SCAN single point with independent-particle optics (20 atoms, 24 k-points, 12-point k-mesh for the optics, 204 bands, k·p interpolation between the k-points): 3.1 min on 4 vCPUs (Intel Xeon).", "Together these used 5.5 vCPU-hours."]}}